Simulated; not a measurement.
{"formula": "Sr4Mg3Zn2", "space_group": "C2/m", "property": "optical response and colour of a metal", "method": {"name": "r²SCAN", "program": "dft", "known_error": "In our tests on 21 metals, its reflectance near 633 nm missed the measured one by 4 percentage points in the median, but by 19 to 28 in copper, TiN and AuAl₂, and in an earlier test by 38 in VN."}, "notes": ["The spectrum is that of independent particles, without local fields or spin–orbit coupling. The free electrons' damping isn't calculated, but taken as 0.1 eV. The transitions between bands are smeared by 0.1 eV, and their lifetimes, which would smooth peaks and dips, are left out.", "A reflectance is a flat surface's at normal incidence, and the colour is that of its mirror reflection in daylight. They and ε are means over polarisations. The film is free-standing and has that mean ε, and the sunlight is AM1.5G. The sphere is far smaller than the wavelength, and a value for a range is a mean over photon energy.", "The lowest plasmon is taken as the first energy at which ε₁ rises through zero with an ε₂ under 2, or under 5 if that zero is sharp. The strongest peak of energy loss can lie far higher. Over 8 eV ε₁ often grazes zero, so the plasmon can be many eV wide, and another zero could have counted. Its energy hasn't been tested against measurement."], "values": {"unscreened_plasma_energy_of_free_electrons_eV": 3.28, "least_unscreened_plasma_energy_over_polarisations_eV": 2.47, "polarisation_of_plasmon_and_onset": "in the direction in which the crystal conducts best", "lowest_plasmon_eV": 9.2, "interband_onset_eV": null, "reflectance_percent": {"450 nm": 60, "550 nm": 68, "633 nm": 71, "650 nm": 71}, "permittivity_at_633_nm": {"ε1": -11, "ε2": 9.2}, "interband_ε2": {"0.5 eV": 96, "0.75 eV": 53, "1 eV": 33, "1.25 eV": 21, "1.5 eV": 14, "2 eV": 8.5, "3 eV": 5.0, "5 eV": 2.0}, "plasmonic_quality_−ε1/ε2_at_633_nm": 1.2, "colour_CIELAB": {"L*": 86, "a*": 0, "b*": 6, "C*": 6}, "sunlight_absorbed_by_an_opaque_piece_percent": 29, "daylight_through_a_10_nm_film_percent": 45, "width_of_hyperbolic_range_eV": 0.0, "absorption_of_a_small_sphere_in_water_um2_per_um3": {"400 to 700 nm": 36, "700 to 1350 nm": 4.8}, "mean_interband_ε2_from_800_to_2500_nm": 39}, "structure": {"cell": {"a": 17.701, "b": 4.459, "c": 8.001, "beta": 107.97}, "sites": [["Sr", "4i", 0.2338, 0, 0.1961], ["Sr", "4i", 0.4218, 0, 0.6379], ["Mg", "2a", 0, 0, 0], ["Mg", "4i", 0.0921, 0, 0.7277], ["Zn", "4i", 0.3991, 0, 0.0448]], "relaxed_in": "r²SCAN", "starting_structure": "a calculated one from the Alexandria database"}, "ground_state": {"method": "r²SCAN", "program": "dft", "energy_above_hull_meV_per_atom": 50, "magnetic_order": "none"}, "notes_on_the_results": {"notes": ["The free electrons' plasma energy is 3.28 eV (4.3 along b, 2.7 at 45° from c and 2.5 at 27° from a). The plasmon is given for light polarised in the direction in which the crystal conducts best. With the transitions between bands, the lowest plasmon lies at 9.20 eV, where that polarisation's ε₁ rises through zero and ε₂, with the free electrons' part, is 0.38.", "For light polarised in the direction in which the crystal conducts best, the ε₂ of the transitions between bands is already over 1 at 0.3 eV, the lowest energy that is looked at, so no onset is given. A clear window, in which it stays under 1 just above the plasmon, is looked for only where the plasmon lies under 5 eV.", "At 633 nm, by axis, ε is −12 + 9.4i at 35° from c, −12 + 7.5i along b and −8.5 + 10i at 53° from a. Depending on the polarisation, the reflectance runs from 64 to 76%, a contrast of 12 points.", "Between 0.5 and 5 eV, a small sphere of it in water absorbs with its most prominent peak at 4.40 eV, where its cross-section for each volume is 136 μm² per μm³ and ε is −2.3 + 2.1i for the polarisation that absorbs most. The sphere's plasmon needs ε₁ near −3.5 and a small ε₂."]}, "run_times": {"this_property": ["r²SCAN single point with independent-particle optics (9 atoms, 225 k-points, 150 bands, k·p interpolation between the k-points): 52 s on 16 vCPUs (AMD EPYC)."]}}